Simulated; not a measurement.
{"formula": "ZnIn2SnAs4", "space_group": "I-42m", "property": "infrared spectrum", "method": {"name": "r²SCAN+rVV10, from the harmonic vibrations at Γ and the Born charges, with the response to a field in r²SCAN", "program": "dft", "known_error": "In our tests of r²SCAN on 200 measured infrared and Raman lines of 41 crystals, half of the frequencies were within 1.6% and nine in ten within 7%, soft ones worst, but no intensity was compared with a measurement."}, "notes": ["By symmetry, the optical modes are 2A1 + 2B1, seen in Raman spectra alone; 4B2 + 6E, seen in both Raman and infrared spectra; and A2, seen in neither.", "The lines are at their harmonic, transverse frequencies. Stability away from Γ wasn't calculated. Intensities are areas, averaged over directions and for a mole of the formula as it's written. A relative one has the largest as 100, and is null where symmetry forbids the line. Brackets give the direction of the field that is absorbed. Only the main shares of the kinetic energy are given. A line with no motion named may still stretch bonds.", "The remaining notes are on the crystal's structure and ground state.", "The ground state's two gaps alone don't show whether spin–orbit coupling has inverted the bands.", "With spin–orbit coupling a gap in r²SCAN+rVV10 is usually too narrow, unless the bands are inverted, so it needn't be nearer the real one than the gap without."], "caution": "Some of these results are doubtful; see the notes after them.", "structure": {"cell": {"a": 5.958, "c": 11.958}, "sites": [["Zn", "2a", 0, 0, 0], ["In", "4d", 0, 0.5, 0.25], ["Sn", "2b", 0, 0, 0.5], ["As", "8i", 0.2389, 0.2389, 0.1193]], "relaxed_in": "r²SCAN+rVV10", "starting_structure": "a calculated one from the Materials Project"}, "values": {"infrared_active_lines": 10, "strongest_line_cm-1": null}, "ground_state": {"method": "r²SCAN+rVV10", "program": "dft", "energy_above_hull_meV_per_atom": 6, "magnetic_order": "none"}, "notes_on_the_results": {"notes": ["In r²SCAN+rVV10 the least direct gap is only 0.21 eV, which is too small for us to rely on the response to a field. The response to a field didn't converge with the k-points. The DFT code puts the error of ε∞ at 2.6. So the spectrum's numbers are only as calculated, and none but the number of lines counts as a value.", "The Born charges, as means over directions and each element's atoms, are 2.00 for Zn, 2.52 for In, 2.42 for Sn and −2.37 for As.", "The highest longitudinal wave lies at 243 cm⁻¹.", "Spin–orbit coupling may invert the bands, and these values, which leave it out, could then be far off.", "The remaining notes are on the crystal's structure and ground state.", "In r²SCAN+rVV10, a gap as narrow as this crystal's is often half the real one, or less."]}, "run_times": {"this_property": ["r²SCAN+rVV10 finite-difference Γ-point phonons with their ground state (8 atoms, 200 k-points): 2.3 min on 16 vCPUs (AMD EPYC).", "r²SCAN DFPT permittivity and Born charges with their ground state, 2 runs (8 atoms): 49 min (200 k-points, 4,608-point non-uniform k-mesh for the field's response in a reduced basis) and 3.4 h (800 k-points) on 32 vCPUs (Intel Xeon).", "Together these used 135 vCPU-hours."]}}